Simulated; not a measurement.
{"formula": "SrV2O4", "space_group": "Pmmn", "property": "refractive index and optical absorption", "method": {"name": "r²SCAN+U by independent particles, moved to HSE06's gap, without excitons, local fields, phonons or spin–orbit coupling", "program": "dft", "known_error": "We have no test on magnets, and in our tests on 54 other crystals with direct gaps over 1.2 eV, it missed the refractive index measured below the gap by 3% on average."}, "notes": ["The onsets share the error of HSE06's gap. In our tests on seven magnetic oxides of Ti or V, HSE06's gap was 0.9 to 2.2 eV wider than the measured one.", "The remaining notes are on the crystal's structure and ground state.", "In our tests on oxides, the gap in r²SCAN with a U missed measured ones by 0.5 eV on average, and was about as often too wide as too narrow.", "r²SCAN+U can choose the wrong magnetic order, or give one to a crystal that really has none."], "caution": "Some of these results are doubtful; see the notes after them.", "structure": {"origin_choice": 2, "cell": {"a": 5.91, "b": 11.706, "c": 5.219}, "sites": [["Sr", "2a", 0.25, 0.25, 0.1499], ["Sr", "2b", 0.25, 0.75, 0.4486], ["V", "4c", 0, 0, 0], ["V", "4e", 0.25, 0.0075, 0.5067], ["O", "4e", 0.25, 0.0929, 0.8407], ["O", "4e", 0.25, 0.5843, 0.1692], ["O", "8g", 0.0022, 0.5967, 0.6581]], "relaxed_in": "r²SCAN+U (U = 1 eV on V)", "starting_structure": "a guess, made by putting other elements into another crystal's structure, and relaxing or resizing it with learned potentials"}, "values": {"refractive_index_at_long_wavelengths": 2.06, "electronic_permittivity": 4.23, "refractive_index_at_589_nm": 2.16, "refractive_index_at_589_nm_by_polarisation": {"along a": 2.39, "along b": 1.98, "along c": 2.09}, "birefringence_at_long_wavelengths": 0.251, "birefringence_at_589_nm": 0.408, "abbe_number": null, "onset_of_direct_absorption_at_1_per_μm_eV": 2.88, "onset_above_band_gap_eV": 0.29, "onset_of_direct_absorption_at_10_per_μm_eV": 2.94, "direct_absorption_at_589_nm_per_μm": 0, "efficiency_of_an_ideal_solar_cell_0.5_μm_thick_by_direct_absorption_percent": 6.5}, "ground_state": {"method": "r²SCAN+U", "program": "dft", "energy_above_hull_meV_per_atom": 0, "magnetic_order": "antiferromagnetic"}, "notes_on_the_results": {"notes": ["Every transition is moved up by 1.45 eV, which makes the least direct gap 2.59 eV, as in HSE06. That is also its band gap.", "The transition across r²SCAN+U's least direct gap, at Γ, is forbidden or nearly so: its Kane energy 2|p|²/m is under 0.01 eV. No transition at that point up to 3.0 eV higher has a mean Kane energy of 1 eV.", "Some polarisation reaches 1 per μm at 2.84 eV, and at 3.20 eV all of them do, a spread of 0.36 eV. By axis, it is first reached at 2.84 eV along a, 3.20 eV along b and 2.89 eV along c.", "Up to 10 eV, the mean ε₂, smoothed, has peaks of 3.9 at 3.1 eV, 0.90 at 4.4 eV and 6.8 at 8.5 eV.", "The mean index rises by 0.1435 from 656 to 486 nm, for an Abbe number of 8.1, which doesn't count, since the crystal absorbs at or near those wavelengths.", "Sunlight (AM1.5G) offers 5.2 mA/cm² above the band gap of 2.59 eV, of which a film 500 nm thick on a mirror, with no reflection at its front, absorbs 3.1. With only the radiative loss of a perfect absorber with that gap, a film's efficiency would be 6.5%. That is as uncertain as the absorption near the edge.", "The shift exceeds the gap that it corrects, so the strength of the absorption near the edge is uncertain. Where that absorption is strong, the index is uncertain too, even at long wavelengths. In a magnet one shift for all transitions is crude, and those within an ion's own shell, which colour many such crystals, are missing."]}, "run_times": {"this_property": ["HSE06 single point with band energies (28 atoms, 24 k-points, bands at 6 k-points, spin-polarised): 2.6 min on 16 vCPUs (AMD EPYC).", "r²SCAN+U single point with independent-particle optics, 2 runs (28 atoms, 120 k-points, spin-polarised): 66 s (1 k-point for the optics, 96 empty bands) and 36 min (140 empty bands) on 16 vCPUs (AMD EPYC).", "Together these used 11 vCPU-hours."]}}